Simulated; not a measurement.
{"material": "amorphous Dy₀.₆Hf₀.₄O₁.₄₆N₀.₁₆ on GaN", "family": "amorphous insulators on GaN and silicon carbide", "design": {"channel": "GaN", "host": "Dy", "guest": "Hf", "share": 0.4, "nitrogen": 0.1}, "what": "one cell of amorphous Dy₀.₆Hf₀.₄O₁.₄₆N₀.₁₆", "formula": "Dy22Hf15N6O54", "method": "Quenched from the melt with the learned potential PET-MAD, which also gave the vibrations, and relaxed with its cell in r²SCAN (our DFT code). The gap with vibrations is from one snapshot, so its difference from the gap at rest is noisy. A gap is at Γ. It passes over one filled level for every 20 anions, and up to as many empty ones that are spread over fewer than ten atoms. The optical permittivity is from r²SCAN in VASP.", "check_against_measurements": {"summary": "Barriers for holes were compared with 18 photoemission values from three groups, mostly of simple oxides on GaN. A change of insulator within one group's values was 0.63 eV off, against 1.03 eV for predicting no change, but among the metal oxides alone it was hardly better than predicting no change. Barriers for electrons failed the same check (1.6 eV off, no better than no change), and oxynitrides, the interface's own dipole and the other properties are unchecked.", "properties": {"barrier for holes": {"bar": "missed, with an error in a change of 0.63 eV, where 0.5 was allowed and predicting no change gives 1.03", "least_change_taken_as_resolved": "0.65 eV"}}, "failed": {"barrier for electrons": "an error in a change of 1.63 eV, against a bar of 0.50 and 1.60 for predicting no change"}}, "known_limit": "Against 12 measured cases on GaN and SiC, ten of this method's conduction edges were within about 0.8 eV, as often high as low. MgO's was about 3 eV too low, and that of an oxide of Al and Ti 1.5 eV too high. So a change in the barrier for electrons between insulators was no better than predicting none. Where our DFT code holds a lanthanide's 4f shell in the core, it uses pslibrary's PAW files with an added f projector. That projector was set by agreement with VASP, so a repeat in VASP isn't wholly independent.", "caveats": ["The learned potential treated Dy as Y. DFT has Dy with its 4f shell in the core, so the edges leave out any 4f levels.", "By our own rule, a cell is partly crystallised if its cations' strongest Bragg peak is over half a perfect crystal's. Glassy ones have 0.15 to 0.4 of it, and some lie between.", "The hybrid's gaps of these glasses can miss those of real films by about 2 eV either way. Silica's is 9.9 eV against a measured 8.9 (Afanas'ev and Stesmans, 2000), and MgO's barriers on GaN are 2.3 eV for holes and 0.1 for electrons, against a measured 1.2 and 2.8 (Supardan and colleagues, 2019)."], "quench_ps": 13.8, "partly_crystallised": false, "density_g_cm3": 8.513, "optical_permittivity_zz": 4.113, "gap_ev": {"r2scan": 3.665, "hse06": 4.511, "dielectric_dependent_pbe0": 5.188, "dielectric_dependent_pbe0_with_vibrations": 5.002}, "cations": {"Dy": {"anions_around": 6.273, "median_bond_angstrom": 2.285}, "Hf": {"anions_around": 5.867, "median_bond_angstrom": 2.104}}, "largest_force_left_ev_angstrom": 0.045, "structure_from_learned_potential": {"lattice_angstrom": [[11.22, 0.0, 0.0], [0.0, 11.22, 0.0], [0.0, 0.0, 11.22]], "sites_fractional": [["O", 0.6566, 0.0127, 0.1312], ["Dy", 0.1031, 0.5312, 0.0936], ["O", 0.6532, 0.2259, 0.3277], ["O", 0.5166, 0.8339, 0.6553], ["Dy", 0.462, 0.1861, 0.3737], ["O", 0.3481, 0.8755, 0.0084], ["O", 0.751, 0.7526, 0.5719], ["Hf", 0.4788, 0.9815, 0.0967], ["O", 0.7961, 0.2057, 0.0997], ["O", 0.4092, 0.1294, 0.0056], ["O", 0.9275, 0.8778, 0.6352], ["O", 0.0511, 0.7527, 0.7602], ["N", 0.9304, 0.9102, 0.2201], ["O", 0.4803, 0.8268, 0.1996], ["Dy", 0.4309, 0.4903, 0.3193], ["Dy", 0.9519, 0.0919, 0.5521], ["O", 0.333, 0.0244, 0.7919], ["O", 0.8107, 0.0648, 0.7026], ["Dy", 0.7048, 0.3633, 0.4511], ["Hf", 0.0792, 0.2903, 0.3245], ["N", 0.0475, 0.4315, 0.4362], ["O", 0.5643, 0.9742, 0.9115], ["Dy", 0.889, 0.8406, 0.4257], ["Dy", 0.1813, 0.6009, 0.7917], ["Dy", 0.2068, 0.1966, 0.7519], ["O", 0.6511, 0.3812, 0.6494], ["O", 0.5348, 0.5687, 0.1762], ["O", 0.7326, 0.4774, 0.9839], ["O", 0.7816, 0.0007, 0.4483], ["O", 0.2774, 0.5799, 0.2227], ["O", 0.5015, 0.6934, 0.9282], ["O", 0.808, 0.6907, 0.3456], ["Hf", 0.9096, 0.548, 0.3635], ["Dy", 0.632, 0.7025, 0.2731], ["O", 0.4906, 0.0098, 0.4547], ["Hf", 0.6766, 0.5947, 0.5961], ["Dy", 0.3022, 0.2208, 0.1394], ["O", 0.285, 0.8279, 0.4863], ["O", 0.7443, 0.7351, 0.1143], ["Hf", 0.0798, 0.9909, 0.2731], ["Hf", 0.3907, 0.9016, 0.3465], ["O", 0.5784, 0.1326, 0.6731], ["N", 0.8026, 0.8767, 0.9249], ["O", 0.0058, 0.4046, 0.9723], ["O", 0.7804, 0.6164, 0.7683], ["Hf", 0.9548, 0.3922, 0.6087], ["Hf", 0.4085, 0.7141, 0.565], ["O", 0.5071, 0.5911, 0.6626], ["N", 0.9767, 0.1466, 0.3308], ["O", 0.8683, 0.3424, 0.7741], ["Hf", 0.9374, 0.9452, 0.8153], ["Dy", 0.1419, 0.8664, 0.6205], ["Hf", 0.9057, 0.8042, 0.065], ["O", 0.122, 0.3393, 0.1607], ["N", 0.8372, 0.5168, 0.5383], ["Hf", 0.4819, 0.1253, 0.8334], ["O", 0.3892, 0.2682, 0.794], ["Dy", 0.6866, 0.681, 0.9427], ["Hf", 0.734, 0.0512, 0.9735], ["O", 0.431, 0.3484, 0.494], ["Dy", 0.4611, 0.4031, 0.6799], ["O", 0.0231, 0.699, 0.5011], ["Dy", 0.3819, 0.6823, 0.0824], ["Dy", 0.6383, 0.9639, 0.5811], ["O", 0.6045, 0.5385, 0.4338], ["Dy", 0.2338, 0.4002, 0.5158], ["Dy", 0.6767, 0.3615, 0.1396], ["O", 0.9456, 0.6369, 0.9881], ["Dy", 0.429, 0.839, 0.8251], ["Dy", 0.1784, 0.6872, 0.3583], ["Dy", 0.7887, 0.0886, 0.2695], ["O", 0.0878, 0.2582, 0.6039], ["O", 0.0415, 0.892, 0.9611], ["O", 0.2914, 0.7435, 0.7105], ["O", 0.0634, 0.9533, 0.4546], ["Dy", 0.9988, 0.2206, 0.0348], ["O", 0.2184, 0.8607, 0.2688], ["O", 0.0886, 0.0288, 0.7255], ["Hf", 0.8816, 0.4907, 0.886], ["O", 0.8008, 0.4319, 0.2806], ["N", 0.3897, 0.0573, 0.2366], ["O", 0.6545, 0.1959, 0.8867], ["O", 0.1422, 0.0883, 0.1337], ["Dy", 0.2011, 0.9964, 0.9649], ["O", 0.4983, 0.7611, 0.4157], ["O", 0.2588, 0.4432, 0.6984], ["O", 0.9037, 0.0959, 0.9156], ["O", 0.1621, 0.1899, 0.9295], ["Hf", 0.7353, 0.228, 0.7241], ["O", 0.2345, 0.6042, 0.9731], ["O", 0.4586, 0.3257, 0.2137], ["Hf", 0.9193, 0.6875, 0.6556], ["O", 0.0033, 0.5277, 0.7268], ["O", 0.3108, 0.5786, 0.4713], ["O", 0.2478, 0.2565, 0.3611], ["O", 0.8367, 0.2573, 0.5568], ["O", 0.0273, 0.6238, 0.2471]]}, "structure_after_r2scan": {"lattice_angstrom": [[11.183, -0.031, 0.06], [-0.031, 11.16, -0.108], [0.06, -0.108, 11.256]], "sites_fractional": [["O", 0.6578, 0.013, 0.1285], ["Dy", 0.1046, 0.53, 0.0933], ["O", 0.6533, 0.2218, 0.3291], ["O", 0.514, 0.8372, 0.6521], ["Dy", 0.4634, 0.1857, 0.3756], ["O", 0.3485, 0.8747, 0.0086], ["O", 0.751, 0.7516, 0.5751], ["Hf", 0.4796, 0.9813, 0.0955], ["O", 0.7979, 0.205, 0.1004], ["O", 0.4073, 0.1283, 0.0077], ["O", 0.9281, 0.8804, 0.6319], ["O", 0.0468, 0.7578, 0.7598], ["N", 0.9308, 0.9097, 0.2205], ["O", 0.4841, 0.8281, 0.1972], ["Dy", 0.4317, 0.4914, 0.3197], ["Dy", 0.9515, 0.0909, 0.5527], ["O", 0.3329, 0.0239, 0.7937], ["O", 0.8058, 0.0653, 0.7023], ["Dy", 0.7047, 0.3613, 0.452], ["Hf", 0.0805, 0.2897, 0.3238], ["N", 0.0477, 0.4307, 0.4371], ["O", 0.5645, 0.9744, 0.9085], ["Dy", 0.8895, 0.8394, 0.4268], ["Dy", 0.1777, 0.6049, 0.7941], ["Dy", 0.2069, 0.1993, 0.7522], ["O", 0.65, 0.3866, 0.6502], ["O", 0.5356, 0.5684, 0.175], ["O", 0.7357, 0.4797, 0.9872], ["O", 0.7806, 0.9989, 0.4471], ["O", 0.2792, 0.5772, 0.2221], ["O", 0.5011, 0.6926, 0.9277], ["O", 0.8069, 0.6876, 0.3472], ["Hf", 0.91, 0.5463, 0.3643], ["Dy", 0.6339, 0.7029, 0.27], ["O", 0.4915, 0.0089, 0.4534], ["Hf", 0.6742, 0.5923, 0.5969], ["Dy", 0.3043, 0.2224, 0.1446], ["O", 0.2852, 0.829, 0.4851], ["O", 0.7478, 0.7352, 0.113], ["Hf", 0.0811, 0.9898, 0.2725], ["Hf", 0.3912, 0.9003, 0.3443], ["O", 0.5741, 0.1378, 0.6726], ["N", 0.8036, 0.8747, 0.9233], ["O", 0.0052, 0.4028, 0.9726], ["O", 0.7787, 0.615, 0.7699], ["Hf", 0.9541, 0.3916, 0.609], ["Hf", 0.4066, 0.7157, 0.5629], ["O", 0.5025, 0.5938, 0.6618], ["N", 0.9779, 0.1445, 0.3343], ["O", 0.8664, 0.3432, 0.7747], ["Hf", 0.9391, 0.9438, 0.8141], ["Dy", 0.1403, 0.8669, 0.6185], ["Hf", 0.9088, 0.805, 0.0621], ["O", 0.1218, 0.3397, 0.1611], ["N", 0.8378, 0.5163, 0.539], ["Hf", 0.4804, 0.1271, 0.8355], ["O", 0.3889, 0.2708, 0.8007], ["Dy", 0.6868, 0.6803, 0.9421], ["Hf", 0.7341, 0.0527, 0.971], ["O", 0.4287, 0.3466, 0.4988], ["Dy", 0.4584, 0.404, 0.6831], ["O", 0.0232, 0.6981, 0.5013], ["Dy", 0.3823, 0.6826, 0.083], ["Dy", 0.6377, 0.9677, 0.5818], ["O", 0.6037, 0.5351, 0.4338], ["Dy", 0.2333, 0.4003, 0.518], ["Dy", 0.6774, 0.3609, 0.1403], ["O", 0.9544, 0.6374, 0.9877], ["Dy", 0.4289, 0.8366, 0.8245], ["Dy", 0.1787, 0.6852, 0.3585], ["Dy", 0.7901, 0.0869, 0.2692], ["O", 0.0869, 0.2579, 0.6038], ["O", 0.0427, 0.8956, 0.9598], ["O", 0.2882, 0.7445, 0.7096], ["O", 0.0647, 0.9514, 0.4523], ["Dy", 0.9992, 0.2205, 0.036], ["O", 0.2197, 0.8562, 0.2664], ["O", 0.0896, 0.0314, 0.722], ["Hf", 0.8838, 0.4908, 0.8868], ["O", 0.8025, 0.4274, 0.2812], ["N", 0.3896, 0.0566, 0.2371], ["O", 0.6533, 0.199, 0.8882], ["O", 0.1438, 0.0891, 0.1339], ["Dy", 0.2046, 0.9993, 0.9642], ["O", 0.4953, 0.7558, 0.4106], ["O", 0.2554, 0.4429, 0.7014], ["O", 0.9039, 0.0965, 0.9133], ["O", 0.1609, 0.1904, 0.9286], ["Hf", 0.7323, 0.2305, 0.7236], ["O", 0.2358, 0.6052, 0.973], ["O", 0.4647, 0.3253, 0.2157], ["Hf", 0.916, 0.6876, 0.6544], ["O", 0.0024, 0.529, 0.7266], ["O", 0.3081, 0.578, 0.4712], ["O", 0.2503, 0.2581, 0.3574], ["O", 0.834, 0.2565, 0.558], ["O", 0.0282, 0.622, 0.2479]]}, "run_times": ["r²SCAN and HSE06 on the channel's crystal in our DFT code (4 atoms): 11 s on 16 vCPUs (Intel Xeon).", "melt, quench and vibrations of the glass with PET-MAD, 6 runs (97 atoms): 1,806 to 2,161 s each on 4 vCPUs (AMD EPYC).", "r²SCAN relaxation of the glass in our DFT code, 6 runs (97 atoms): 147 to 404 s each on 16 vCPUs (AMD EPYC, Intel Xeon).", "levels of the glass in our DFT code, once with HSE06 and twice with dielectric-dependent PBE0, 6 runs (97 atoms): 408 to 1,083 s each on 16 vCPUs (AMD EPYC, Intel Xeon).", "melt and quench of the insulator on the channel with PET-MAD, 10 runs (281 atoms): 650 to 1,600 s each on 16 vCPUs (AMD EPYC, Intel Xeon).", "r²SCAN relaxation of the stack in our DFT code, 10 runs (371 atoms): 415 to 814 s each on 16 vCPUs (AMD EPYC, Intel Xeon)."]}